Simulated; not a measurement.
{"formula": "ScRuRhAl", "space_group": "F-43m", "property": "Bader charges", "method": {"name": "r²SCAN, with Bader's analysis of the density", "program": "our DFT code", "known_error": "In our tests on over 100 crystals, our DFT code's and VASP's mean charges of an element differed by 0.01 e in the median, and by about 0.3 e at most, in perchlorates, where our DFT code's match a calculation with all the electrons."}, "notes": ["A Bader charge is not an oxidation state: in a salt it's usually smaller, and in an alloy it also counts how the atoms share the space.", "Our own script averages the atoms' charges, and gives any maximum of the density on a bond between two like atoms of a non-metal or metalloid to those atoms.", "Electrons between the atoms, as in an electride, count as an atom's unless the density has a maximum there."], "structure": {"cell": {"a": 6.182}, "sites": [["Sc", "4a", 0, 0, 0], ["Ru", "4c", 0.25, 0.25, 0.25], ["Rh", "4d", 0.75, 0.75, 0.75], ["Al", "4b", 0.5, 0.5, 0.5]], "relaxed_in": "r²SCAN", "starting_structure": "a calculated one from the Open Quantum Materials Database"}, "values": {"mean_charges_e": {"Sc": 1.55, "Ru": -1.6, "Rh": -1.63, "Al": 1.68}, "mean_basin_volumes_Å3": {"Sc": 9.2, "Ru": 21.6, "Rh": 21.2, "Al": 7.0}}, "ground_state": {"method": "r²SCAN", "program": "our DFT code", "energy_above_hull_meV_per_atom": 26, "magnetic_order": "none"}, "run_times": {"this_property": ["Our DFT code, r²SCAN single point with Bader charges (4 atoms, 15×15×15 k-mesh): 12 s on 4 vCPUs (AMD EPYC)."]}}